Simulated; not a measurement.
{"formula": "Mn2(PO4)F", "space_group": "C2/c", "property": "electronic permittivity and Born charges", "method": {"name": "HSE06 perturbation theory, with the ions held, on the structure from r²SCAN+U (U = 1.7 eV on Mn), in its magnetic order", "program": "dft", "known_error": "In our tests of HSE06 on 15 magnetic insulators, beside four in which it gave no value or didn't finish, the electronic permittivity was typically 6% from the measured one, and no crystal's mean error was much over 10%, except in two compounds of Eu, whose values were 20 and 51% too high."}, "notes": ["The indices and the reflectance, at normal incidence, hold well below the gap and above the vibrations, and the polarisability is by Clausius and Mossotti's relation. A single permittivity is a mean over directions, and the single index and the reflectance follow from the mean electronic permittivity. The principal indices are listed lowest first, and the birefringence is their spread.", "Tensors have x along a and y in the plane of a and b, and a Born tensor is that of the atom at its site's listed position, with a row for each direction of the field. An element's sites are numbered in the structure's order.", "The structure's stability wasn't tested in HSE06.", "The remaining notes are on the crystal's structure and ground state.", "In our tests on oxides of divalent Mn or Ni, the gap in r²SCAN with a U was mostly too narrow, by up to 1.8 eV.", "r²SCAN+U can choose the wrong magnetic order, or give one to a crystal that really has none."], "structure": {"cell": {"a": 13.455, "b": 6.519, "c": 10.133, "beta": 120.19}, "sites": [["Mn", "8f", 0.0554, 0.2345, 0.4951], ["Mn", "8f", 0.1555, 0.3964, 0.8507], ["P", "8f", 0.1757, 0.0935, 0.3064], ["O", "8f", 0.0839, 0.0356, 0.1422], ["O", "8f", 0.1325, 0.2814, 0.3559], ["O", "8f", 0.1936, 0.0829, 0.9174], ["O", "8f", 0.2105, 0.3554, 0.6879], ["F", "8f", 0.0137, 0.4059, 0.8916]], "relaxed_in": "r²SCAN+U (U = 1.7 eV on Mn)", "starting_structure": "a measured one from the Crystallography Open Database"}, "values": {"electronic_permittivity": 2.82, "refractive_index": 1.68, "principal_refractive_indices": [1.667, 1.678, 1.689], "birefringence": 0.022, "reflectance_below_the_gap": 0.064, "electronic_polarisability_Å3_per_formula_unit": 8.64, "electronic_permittivity_tensor": [[2.78, 0, -0.01], [0, 2.81, 0], [-0.01, 0, 2.85]], "born_charges_e": [{"site": "Mn1", "mean": 2.44, "tensor": [[2.45, 0.19, 0.02], [0.11, 2.3, 0.15], [-0.04, 0.06, 2.56]]}, {"site": "Mn2", "mean": 2.43, "tensor": [[2.32, -0.18, -0.11], [-0.17, 2.6, 0], [0, 0.02, 2.37]]}, {"site": "P", "mean": 3.56, "tensor": [[3.59, -0.09, 0.09], [0.05, 3.45, 0.01], [-0.04, 0.08, 3.64]]}, {"site": "O1", "mean": -1.79, "tensor": [[-1.35, 0.23, -0.47], [0.14, -1.52, -0.32], [-0.44, -0.29, -2.5]]}, {"site": "O2", "mean": -1.79, "tensor": [[-1.73, 0.4, 0.34], [0.38, -2.21, -0.3], [0.36, -0.3, -1.43]]}, {"site": "O3", "mean": -1.78, "tensor": [[-1.14, 0.13, 0.02], [0.16, -2.24, -0.45], [0, -0.46, -1.94]]}, {"site": "O4", "mean": -1.77, "tensor": [[-2.57, -0.29, 0.04], [-0.35, -1.23, -0.18], [0.07, -0.17, -1.53]]}, {"site": "F", "mean": -1.3, "tensor": [[-1.59, -0.24, 0.07], [-0.2, -1.14, 0.06], [0.1, 0, -1.16]]}]}, "ground_state": {"method": "r²SCAN+U", "program": "dft", "energy_above_hull_meV_per_atom": 0, "magnetic_order": "ferrimagnetic"}, "notes_on_the_results": {"notes": ["The remaining notes are on the crystal's structure and ground state.", "Its opposed Mn moments are equal, as in an antiferromagnet, and it counts as ferrimagnetic only because no symmetry relates their sites."]}, "run_times": {"this_property": ["HSE06 single point (32 atoms, 12 k-points, spin-polarised): 53 s on 16 vCPUs (AMD EPYC).", "HSE06 DFPT permittivity and Born charges with their ground state (32 atoms, 12 k-points, spin-polarised): 16 min on 32 vCPUs (AMD EPYC).", "Together these used 9.0 vCPU-hours."]}}